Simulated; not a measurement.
{"formula": "Ag3Ga2Al4", "space_group": "P-1", "property": "relaxed structure and formation energy", "method": {"name": "r²SCAN", "program": "dft", "known_error": "On alloys and other crystals with few anions or none in our tests, it missed measured formation enthalpies by 0.05 eV per atom and volumes by 1.5% on average. Its competing phases and elements may have used any of our builds. Put on one zero, their energies agreed within 0.13 meV per atom in nine of ten, but about one magnetic run in fifty ended in another state."}, "notes": ["A learned potential took the relaxation's first steps, and DFT finished it. No distortion of lower symmetry was looked for, except any that an order of spins or orbitals brings, so the crystal may be unstable against one.", "The hull is built from a list of measured and predicted phases of these elements, in the same method. Most of those were relaxed by a learned potential and then loosely by DFT, which in a few left the potential's cell as it was.", "In our tests the cohesive energies of 22 transition metals missed by 0.4 eV per atom on average, and a compound carries its elements' errors in proportion.", "The states at the Fermi level are averaged over about 0.1 eV.", "A label such as Ag1 counts that element's sites, in the structure's order.", "The formation energy is relative to fcc Ag, α-Ga and fcc Al.", "Our list of phases has no other structure of this formula, so none was compared."], "structure": {"cell": {"a": 4.951, "b": 5.006, "c": 6.358, "alpha": 74.04, "beta": 84.82, "gamma": 81.24}, "sites": [["Ag", "1a", 0, 0, 0], ["Ag", "2i", 0.23, 0.1217, 0.5429], ["Ga", "2i", 0.1154, 0.5485, 0.779], ["Al", "2i", 0.3302, 0.669, 0.3328], ["Al", "2i", 0.4556, 0.2228, 0.1087]], "relaxed_in": "r²SCAN", "before_relaxation": {"source": "a calculated one from the Alexandria database", "space_group": "P-1", "cell": {"a": 4.867, "b": 5.205, "c": 6.549, "alpha": 72.18, "beta": 86.07, "gamma": 79.81}, "sites": [["Ag", "1a", 0, 0, 0], ["Ag", "2i", 0.2265, 0.1284, 0.5434], ["Ga", "2i", 0.1197, 0.5485, 0.7812], ["Al", "2i", 0.3295, 0.6728, 0.3334], ["Al", "2i", 0.4542, 0.2195, 0.109]]}}, "values": {"formation_energy_eV_per_atom": 0.054, "energy_above_hull_meV_per_atom": 82, "cohesive_energy_eV_per_atom": 3.13, "band_gap_eV": 0.0, "states_at_fermi_level_per_eV_per_atom": 0.31, "unenhanced_sommerfeld_coefficient_mJ_per_K2_per_mol_of_atoms": 0.73, "density_g_per_cm3": 6.34, "volume_Å3_per_atom": 16.62, "magnetic_order": "none", "dimensions_of_bonding": 3, "is_polar": false, "nearest_neighbours_Å": {"Ag–Ga": 2.78, "Ag–Al": 2.79, "Ga–Al": 2.79}, "neighbours": {"Ag1": "6 Al (2 at 2.79, 2 at 2.86 and 2 at 2.88 Å), 4 Ga (2 at 2.84 and 2 at 2.94 Å) and 2 Ag at 2.96 Å [cuboctahedron]", "Ag2": "3 Ga (1 at 2.78, 1 at 2.89 and 1 at 2.96 Å), 6 Al at 2.80 to 2.93 Å and 3 Ag (1 at 2.84, 1 at 2.90 and 1 at 2.96 Å) [cuboctahedron]", "Ga": "5 Ag at 2.78 to 2.96 Å, 6 Al at 2.79 to 2.99 Å and 1 Ga at 2.88 Å [cuboctahedron]", "Al1": "5 Ag at 2.79 to 2.93 Å, 3 Ga (1 at 2.83, 1 at 2.87 and 1 at 2.90 Å) and 4 Al at 2.83 to 2.93 Å [cuboctahedron]", "Al2": "3 Ga (1 at 2.79, 1 at 2.80 and 1 at 2.99 Å), 5 Al at 2.82 to 2.93 Å and 4 Ag at 2.82 to 2.88 Å [cuboctahedron]"}, "lowest_mixture_of_other_formulas": [{"formula": "AgAl", "space_group": "Pmmn", "share_of_atoms": 0.667, "formation_energy_eV_per_atom": -0.043, "structure_is_from": "Alexandria"}, {"formula": "Ga", "share_of_atoms": 0.222}, {"formula": "Al", "share_of_atoms": 0.111}], "energy_above_that_mixture_meV_per_atom": 82}, "notes_on_the_results": {"notes": ["No lower state came from starting with parallel spins."]}, "run_times": {"relaxation_and_ground_state": ["The learned potential PET-MAD, first guess at the structure, which DFT may not use (9 atoms): 16 s on 4 vCPUs (AMD EPYC).", "r²SCAN single point, 2 runs (9 atoms): 9 s (224 k-points, light settings) and 11 s (72 k-points, spin-polarised) on 4 vCPUs (AMD EPYC).", "r²SCAN single point, 3 runs (9 atoms): from 9 s (224 k-points, spin-polarised, light settings) to 11 s (600 k-points) on 16 vCPUs (AMD EPYC), summing to 30 s.", "r²SCAN relaxation, 2 runs (9 atoms, 8 steps): 16 s (280 k-points) and 34 s (600 k-points) on 16 vCPUs (AMD EPYC).", "r²SCAN single point with band energies (9 atoms, 320 k-points, bands at 777 k-points): 15 s on 16 vCPUs (AMD EPYC).", "Together these used 28 vCPU-minutes."]}}